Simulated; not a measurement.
{"formula": "YSc2Ga6", "space_group": "P6/mmm", "property": "optical response and colour of a metal", "method": {"name": "r²SCAN", "program": "dft", "known_error": "In our tests on 21 metals, its reflectance near 633 nm missed the measured one by 4 percentage points in the median, but by 19 to 28 in copper, TiN and AuAl₂, and in an earlier test by 38 in VN."}, "notes": ["The spectrum is that of independent particles, without local fields or spin–orbit coupling. The free electrons' damping isn't calculated, but taken as 0.1 eV. The transitions between bands are smeared by 0.1 eV, and their lifetimes, which would smooth peaks and dips, are left out.", "A reflectance is a flat surface's at normal incidence, and the colour is that of its mirror reflection in daylight. They and ε are means over polarisations. The film is free-standing and has that mean ε, and the sunlight is AM1.5G. The sphere is far smaller than the wavelength, and a value for a range is a mean over photon energy. The dip is the lowest clear local minimum from 390 to 750 nm, and its place is only rough.", "The lowest plasmon is taken as the first energy at which ε₁ rises through zero with an ε₂ under 2, or under 5 if that zero is sharp. The strongest peak of energy loss can lie far higher. Over 8 eV ε₁ often grazes zero, so the plasmon can be many eV wide, and another zero could have counted. Its energy hasn't been tested against measurement."], "structure": {"cell": {"a": 7.375, "c": 3.54}, "sites": [["Y", "1a", 0, 0, 0], ["Sc", "2c", "1/3", "2/3", 0], ["Ga", "6k", 0.3364, 0, 0.5]], "relaxed_in": "r²SCAN", "starting_structure": "a calculated one from the Alexandria database"}, "values": {"unscreened_plasma_energy_of_free_electrons_eV": 4.88, "least_unscreened_plasma_energy_over_polarisations_eV": 4.48, "polarisation_of_plasmon_and_onset": "along c", "lowest_plasmon_eV": 14.96, "interband_onset_eV": null, "reflectance_percent": {"450 nm": 58, "550 nm": 56, "633 nm": 51, "650 nm": 51}, "permittivity_at_633_nm": {"ε1": 7.7, "ε2": 21}, "dip_in_reflectance": {"wavelength_nm": 620, "reflectance_percent": 50}, "interband_ε2": {"0.5 eV": 17, "0.75 eV": 27, "1 eV": 24, "1.25 eV": 22, "1.5 eV": 21, "2 eV": 21, "3 eV": 17, "5 eV": 9.5}, "colour_CIELAB": {"L*": 79, "a*": -3, "b*": -3, "C*": 4}, "sunlight_absorbed_by_an_opaque_piece_percent": 43, "daylight_through_a_10_nm_film_percent": 17, "width_of_hyperbolic_range_eV": 0.0, "absorption_of_a_small_sphere_in_water_um2_per_um3": {"400 to 700 nm": 11, "700 to 1350 nm": 5.1}, "mean_interband_ε2_from_800_to_2500_nm": 23}, "ground_state": {"method": "r²SCAN", "program": "dft", "energy_above_hull_meV_per_atom": 45, "magnetic_order": "none"}, "notes_on_the_results": {"notes": ["The free electrons' plasma energy is 4.88 eV (4.5 across c and 5.6 along c). The plasmon is given for light polarised along c, where the crystal conducts best. That polarisation's ε₁ first rises through zero at 1.93 eV, but with an ε₂ of 16 that is too damped to count as a plasmon. The lowest zero that is sharp, or has little loss, is the plasmon at 14.96 eV.", "Up to 8 eV, the mean ε₂ of the transitions between bands has local peaks of 28 at 0.8 eV and 27 at 2.3 eV. For light polarised along c, the ε₂ of the transitions between bands is already over 1 at 0.3 eV, the lowest energy that is looked at, so no onset is given. A clear window, in which it stays under 1 just above the plasmon, is looked for only where the plasmon lies under 5 eV.", "The absorption of a small sphere of it in water has no strong, clear peak between 0.5 and 5 eV, but rises to 54 μm² per μm³ by 5 eV. The sphere's plasmon needs ε₁ near −3.5 and a small ε₂.", "From 0.98 eV to 1.93 eV, ε₁ is negative for one polarisation and positive for another, and that is the widest of several such stretches. But to count as hyperbolic it has to be larger in size than ε₂ in both, and no such range is 0.05 eV wide. Within that stretch it comes nearest at 1.16 eV, where ε is 8.7 + 18i across c and −13 + 34i along c."]}, "run_times": {"this_property": ["r²SCAN single point with independent-particle optics (9 atoms, 432 k-points, 121 bands, k·p interpolation between the k-points): 76 s on 4 vCPUs (AMD EPYC)."]}}